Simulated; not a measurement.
{"formula": "GaAl(PO4)2", "space_group": "C2", "property": "band gap", "method": {"name": "HSE06, without phonons or spin–orbit coupling, but for the values that name the coupling", "program": "dft"}, "structure": {"cell": {"a": 7.044, "b": 7.028, "c": 6.911, "beta": 90.53}, "sites": [["Ga", "2a", 0, 0, 0], ["Al", "2b", 0, 0.6208, 0.5], ["P", "4c", 0.1871, 0.3086, 0.7498], ["O", "4c", 0.0551, 0.1387, 0.7855], ["O", "4c", 0.0682, 0.4833, 0.6981], ["O", "4c", 0.1836, 0.7655, 0.421], ["O", "4c", 0.1991, 0.8452, 0.0634]], "relaxed_in": "r²SCAN", "starting_structure": "a calculated one from the Materials Project"}, "values": {"band_gap_eV": 6.98, "gap_type": "direct", "valence_top_at": "Γ", "conduction_bottom_at": "Γ", "least_direct_gap_eV": 6.98, "band_gap_with_spin_orbit_eV": 6.98}, "ground_state": {"method": "r²SCAN", "program": "dft", "energy_above_hull_meV_per_atom": 8, "band_gap_eV": 5.75, "magnetic_order": "none"}, "notes_on_the_results": {"notes": ["Spin–orbit coupling doesn't change the gap in r²SCAN on this structure, and so is taken not to change HSE06's."], "on_the_method": {"known_error": "In our tests on 19 crystals other than halides to which it gave over 6 eV, HSE06 missed the measured gap, mostly an edge of absorption, by 0.65 eV on average, and was usually too narrow."}}, "run_times": {"this_property": ["HSE06 single point with band energies (12 atoms, 32 k-points, bands at 1 k-point): 19 s on 16 vCPUs (AMD EPYC).", "r²SCAN+SOC single point with band energies (12 atoms, 64 k-points, with a search for the band edges over many further k-points): 23 s on 16 vCPUs (AMD EPYC).", "Together these used 11 vCPU-minutes.", "Of these, the runs added for a study of the band edges with spin–orbit coupling (methods run: r²SCAN+SOC) used 6.1 vCPU-minutes.", "A calculation may also rest on runs that weren't added for it."]}}